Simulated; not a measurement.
{"formula": "SrGa2Te2Se2", "space_group": "Cccm", "property": "band gap under pressure", "method": {"name": "r²SCAN+rVV10, from cells of slightly less and more volume with the shape and atoms relaxed, at 0 K", "program": "dft", "known_error": "In our tests of r²SCAN on nine mostly stiff crystals without moments, the gap's dE/d ln V was on average 1.0 eV from the measured one and its dE/dP 7 meV per GPa, though a soft crystal's error per GPa can be many times that."}, "notes": ["The slopes leave out spin–orbit coupling, which can change them.", "The remaining notes are on the crystal's structure and ground state.", "The gap in r²SCAN+rVV10 is typically 20 to 30% too narrow, by our tests."], "caution": "Some of these results are doubtful; see the notes after them.", "values": {"gap_slope_with_pressure_meV_per_GPa": -41.4, "gap_slope_with_log_volume_eV": 1.29, "least_direct_gap_slope_with_log_volume_eV": 0.64, "hydrostatic_bulk_modulus_GPa": 31.1}, "structure": {"cell": {"a": 6.536, "b": 11.247, "c": 11.407}, "sites": [["Sr", "4a", 0, 0, 0.25], ["Ga", "8l", 0.0121, 0.2629, 0], ["Te", "8k", 0.25, 0.25, 0.3258], ["Se", "8l", 0.228, 0.0843, 0]], "relaxed_in": "r²SCAN+rVV10", "starting_structure": "a calculated one, made by putting other elements into a structure from the Materials Project or the Crystallography Open Database and relaxing it with the learned potential PET-OMat"}, "ground_state": {"method": "r²SCAN+rVV10", "program": "dft", "energy_above_hull_meV_per_atom": 21, "band_gap_eV": 1.3, "band_gap_with_spin_orbit_eV": 1.24, "magnetic_order": "none"}, "notes_on_the_results": {"notes": ["With 2% less and more volume (steps of 0.02 in ln V), and the shape and atoms relaxed, the pressure changes by +0.65 and −0.59 GPa, which is a bulk modulus of 31.1 GPa. Each 1% of volume changes a by 0.19%, b by 0.40% and c by 0.41%.", "The r²SCAN+rVV10 gap changes by −25 meV when squeezed and by +26 meV when stretched, so dE/d ln V is 1.29 eV and dE/dP is −41.4 meV per GPa.", "The least direct gap changes by −12 meV when squeezed and by +14 meV when stretched, so its dE/d ln V is 0.64 eV and its dE/dP is −20.6 meV per GPa.", "A slope of under 1 eV in the volume is within the method's error, so even its sign is unsure."]}, "run_times": {"this_property": ["r²SCAN+rVV10 relaxation in a fixed cell, 6 runs (14 atoms, 108 k-points): from 12 s (1 step) to 24 s (4 steps) on 16 vCPUs (AMD EPYC), summing to 1.9 min.", "r²SCAN+rVV10 single point with band energies, 3 runs (14 atoms, 24 k-points, bands at 25 k-points): 9 to 10 s each on 16 vCPUs (AMD EPYC), summing to 28 s.", "Together these used 38 vCPU-minutes."]}}